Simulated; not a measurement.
{"material": "amorphous As₁₇Se₈₃", "family": "selector and phase-change alloys", "design": {"base": "Se", "second": "As", "second_percent": 17, "third": null, "third_percent": 0, "fourth": null, "fourth_percent": 0}, "nominal_atomic_percent": {"As": 17.0, "Se": 83.0}, "method": "One cell of this glass, which learned potentials quenched from the melt and DFT then relaxed. One cell's values scatter about the glass's. The melts were cooled under a load, which was chosen to bring six trial glasses near their measured densities. So fast a quench leaves more disorder than a real glass has, and the composition may really crystallise or unmix. VASP then calculated the cells in r²SCAN+rVV10 at one k-point, without spin. A cell counts as relaxed if no force is over 0.15 eV/Å. A learned potential proposes how the ions follow a strain or a field, and directions in which it slides are pinned. That can leave one cell's modulus a fifth too high. The moduli are Voigt's averages, an upper bound. Neighbours are counted within 0.4 Å of the sum of their covalent radii but not across four-membered rings, and their means are over the atoms. The mean bond length averages each kind of bond's median. The formation energy is from the elements' crystals and molecules, whose runs had their own cutoff and k-meshes, with no correction. The electrons' responses are plain r²SCAN's. The spectrum is of independent electrons on a finer mesh, with the empty bands raised by HSE06's shift. Tauc's line is fitted where α is 100,000 to 400,000 per cm. The index is at 1550 nm, from that spectrum alone. The index leaves out the defects' absorption, below the Tauc gap or under 0.25 eV in r²SCAN. A nearly gapless cell's index can be a fifth from the others'.", "check_against_measurements": {"summary": "Against measurements on chalcogenide films and glasses, this method's mean error, and its root-mean-square error in a change, were: density 3% low and 4% (32 cases, and 1 with no value); Young's modulus 14% low and 20% (32 cases); index 7% high and 11% (18 cases); dielectric constant κ 4% high and 24% (8 cases, and 2 with no value); Tauc gap 22% low and 29% (27 cases). Over amorphous materials of all sorts, they were 1% high and 2% for 50 bond lengths, and 1% high and 13% for 53 coordination numbers. Between like materials the Tauc gap did no better than predicting no change. There were too few cases to judge dielectric constant κ. No formation energy or thermal conductivity was compared.", "properties": {"density": {"bar": "met", "least_change_taken_as_resolved": "10%"}, "Young's modulus": {"bar": "missed, with an error in a change of 20%, against a bar of 13% and 44% for predicting no change", "least_change_taken_as_resolved": "22%"}, "refractive index": {"bar": "missed, with an error in a change of 11%, against a bar of 3.5% and 22% for predicting no change", "least_change_taken_as_resolved": "13%"}, "mean bond length": {"bar": "missed, with an error in a change of 2.7% among films, against a bar of 2% and 22% for predicting no change", "least_change_taken_as_resolved": "4%"}, "mean coordination number": {"bar": "missed, with an error in a change of 13% (15% among films), against a bar of 10% and 69% for predicting no change", "least_change_taken_as_resolved": "17%"}}, "failed": {"Tauc gap, between like materials": "an error in a change of 29%, against a bar of 9% and 24% for predicting no change"}}, "atoms_in_the_cell": {"As": 18, "Se": 85}, "density_g_per_cm3": 4.321, "youngs_modulus_gpa": 13.445, "mean_coordination": 2.175, "mean_bond_length_angstrom": 2.391, "formation_energy_ev_per_atom": 0.039, "bulk_modulus_gpa": 11.256, "shear_modulus_gpa": 5.167, "failures": [], "structure_from_the_learned_potential": {"cubic_cell_side_angstrom": 14.603, "positions_angstrom": {"As": [[0.155, 11.529, 7.069], [10.027, 11.759, 8.724], [6.212, 8.412, 13.594], [11.132, 8.077, 9.201], [13.988, 4.91, 8.58], [4.968, 10.149, 4.198], [0.706, 13.985, 9.566], [8.607, 13.609, 5.423], [3.55, 2.423, 2.13], [13.489, 11.819, 3.501], [9.784, 2.413, 0.591], [2.671, 7.815, 2.612], [12.326, 8.989, 6.088], [3.883, 5.749, 14.36], [12.044, 8.846, 1.545], [5.439, 14.257, 8.352], [12.085, 13.304, 11.231], [8.561, 1.19, 8.108]], "Se": [[11.196, 4.114, 1.637], [9.794, 13.416, 10.443], [3.359, 10.03, 11.587], [9.469, 1.411, 2.78], [13.865, 7.996, 4.475], [7.079, 4.427, 3.894], [12.234, 7.861, 13.916], [7.34, 10.541, 3.986], [10.438, 10.621, 12.872], [8.658, 7.23, 2.617], [4.698, 12.635, 6.685], [3.338, 0.799, 8.704], [7.851, 9.146, 5.798], [3.606, 9.222, 8.232], [9.107, 3.585, 8.364], [9.644, 9.138, 1.635], [0.977, 9.127, 14.04], [4.88, 5.37, 10.589], [12.258, 12.645, 5.431], [9.506, 13.805, 14.427], [7.143, 10.531, 14.429], [2.985, 4.302, 11.36], [13.217, 2.102, 11.191], [11.623, 6.922, 7.153], [9.12, 4.218, 12.551], [13.109, 13.639, 2.005], [12.462, 4.575, 13.756], [8.071, 12.432, 7.474], [5.75, 12.847, 11.778], [8.435, 7.778, 12.784], [5.447, 8.983, 11.38], [5.404, 11.995, 14.013], [8.266, 6.071, 11.204], [14.056, 12.228, 0.357], [10.071, 0.712, 6.292], [1.627, 11.842, 8.931], [13.039, 1.566, 4.104], [0.923, 12.903, 11.692], [2.472, 5.603, 1.694], [1.733, 5.375, 8.427], [1.431, 0.005, 13.296], [4.142, 2.481, 4.482], [1.684, 12.922, 0.295], [13.693, 6.417, 10.413], [1.884, 6.644, 6.365], [0.225, 2.853, 9.665], [10.204, 12.186, 4.323], [13.982, 9.393, 7.803], [6.47, 1.268, 6.869], [1.07, 12.636, 4.014], [2.999, 9.198, 0.661], [4.788, 4.714, 4.591], [1.377, 2.315, 5.967], [9.336, 7.512, 4.808], [6.667, 3.681, 1.71], [2.203, 0.244, 6.679], [1.695, 10.79, 5.335], [6.191, 5.647, 0.481], [12.378, 6.957, 2.992], [8.732, 8.272, 8.864], [4.285, 11.731, 2.488], [6.941, 1.402, 13.436], [4.005, 7.478, 6.559], [13.678, 2.271, 6.308], [11.33, 6.163, 10.656], [12.337, 10.894, 11.524], [7.14, 4.704, 7.668], [8.342, 2.247, 11.689], [5.217, 13.767, 3.389], [10.785, 11.857, 0.242], [5.169, 0.456, 12.244], [4.812, 0.442, 1.461], [12.936, 13.632, 9.028], [1.46, 1.214, 2.094], [5.06, 8.127, 2.848], [9.907, 3.541, 3.687], [5.416, 3.739, 8.854], [13.852, 2.723, 13.386], [1.742, 8.362, 11.932], [8.628, 10.297, 10.054], [11.247, 0.808, 14.104], [5.369, 10.682, 7.911], [14.026, 6.389, 14.177], [14.347, 2.795, 2.644], [3.494, 3.52, 13.564]]}}, "structure_relaxed_by_dft": {"cubic_cell_side_angstrom": 14.577, "positions_angstrom": {"As": [[0.207, 11.665, 7.036], [10.109, 11.759, 8.835], [6.232, 8.346, 13.501], [11.684, 7.915, 9.288], [14.203, 4.661, 8.702], [4.737, 10.049, 4.075], [0.786, 13.93, 9.651], [8.552, 13.245, 5.538], [3.39, 2.342, 1.874], [13.261, 12.122, 3.387], [9.48, 2.453, 0.807], [2.633, 7.673, 2.376], [12.42, 8.965, 6.106], [4.116, 5.722, 14.101], [11.815, 8.856, 1.533], [5.407, 14.156, 8.27], [12.126, 13.431, 11.377], [8.515, 1.003, 8.023]], "Se": [[11.051, 3.946, 1.963], [9.848, 13.403, 10.587], [3.544, 10.153, 11.369], [9.215, 1.15, 2.844], [13.897, 8.287, 4.276], [6.763, 4.292, 4.05], [12.126, 7.844, 13.878], [7.15, 10.439, 4.223], [10.472, 10.73, 13.141], [8.624, 6.968, 2.788], [4.699, 12.504, 6.624], [3.342, 0.782, 8.611], [7.287, 8.71, 5.815], [3.442, 9.125, 8.137], [9.186, 3.356, 8.344], [9.392, 8.941, 1.768], [1.067, 9.43, 13.851], [5.046, 5.644, 10.164], [12.222, 12.384, 5.565], [9.176, 13.861, 14.455], [7.166, 10.439, 14.426], [3.08, 4.772, 10.987], [13.173, 2.168, 11.214], [12.114, 6.79, 7.173], [9.406, 3.93, 12.26], [12.683, 14.154, 2.249], [12.509, 4.471, 14.046], [8.038, 12.211, 7.693], [6.078, 12.799, 11.738], [8.518, 7.698, 12.83], [5.586, 8.981, 11.267], [5.469, 11.917, 13.906], [8.571, 5.961, 11.276], [13.584, 12.978, 0.414], [10.054, 0.423, 6.254], [1.728, 11.834, 8.906], [12.94, 2.978, 4.229], [1.188, 12.885, 11.776], [2.617, 5.485, 1.392], [1.911, 4.861, 7.966], [1.551, 0.186, 13.216], [3.959, 2.219, 4.255], [1.342, 13.445, 0.549], [14.177, 6.164, 10.607], [1.542, 6.518, 6.254], [0.414, 2.609, 9.813], [10.136, 11.641, 4.648], [14.157, 9.473, 7.699], [6.45, 1.166, 6.751], [0.898, 12.92, 3.931], [3.044, 9.165, 0.519], [4.459, 4.447, 4.695], [1.319, 2.008, 5.689], [9.136, 7.442, 5.014], [6.508, 3.549, 1.837], [2.101, 0.069, 6.671], [1.611, 11.041, 5.136], [6.362, 5.422, 0.413], [12.354, 7.052, 3.005], [9.355, 8.266, 8.73], [4.121, 11.605, 2.318], [6.817, 1.536, 13.422], [3.557, 7.612, 6.193], [13.643, 2.285, 6.477], [11.825, 5.98, 10.728], [12.521, 11.088, 12.066], [7.365, 4.584, 7.472], [7.938, 2.358, 11.453], [5.092, 13.652, 3.214], [10.494, 12.006, 0.561], [5.235, 0.35, 12.147], [4.595, 0.29, 1.275], [12.982, 13.525, 9.15], [1.026, 1.763, 1.966], [4.996, 8.018, 2.748], [9.756, 3.198, 3.946], [5.495, 3.834, 8.601], [13.848, 2.639, 13.435], [1.8, 8.623, 11.752], [9.047, 10.063, 10.199], [10.837, 0.923, 14.021], [5.288, 10.486, 7.805], [13.92, 6.431, 14.236], [0.285, 3.737, 3.135], [3.604, 3.637, 13.045]]}}, "run_times": ["melt and quench on a learned NEP in LAMMPS, and an anneal on PET-MAD-S 1.6, 6 runs (97 to 104 atoms): 695 to 974 s each on 4 vCPUs (AMD EPYC, Intel Xeon).", "r²SCAN+rVV10 relaxation in VASP, 6 runs (97 to 104 atoms): 569 to 1,735 s each on 16 vCPUs (Intel Xeon).", "r²SCAN response to a field in VASP, with no result: 119 s on 16 vCPUs (AMD EPYC).", "r²SCAN+rVV10 elastic constants in VASP, 5 runs (97 to 104 atoms): 651 to 1,185 s each on 16 vCPUs (AMD EPYC, Intel Xeon).", "HSE06 levels in VASP, 3 runs (97 to 104 atoms): 146 to 251 s each on 16 vCPUs (AMD EPYC, Intel Xeon).", "r²SCAN optical spectrum in VASP, 3 runs (97 to 104 atoms): 524 to 769 s each on 16 vCPUs (AMD EPYC, Intel Xeon).", "r²SCAN response to a field in VASP, 2 runs (97 to 103 atoms): 1,177 to 1,914 s each on 16 vCPUs (AMD EPYC, Intel Xeon).", "r²SCAN+rVV10 force constants in VASP, 2 runs (97 to 103 atoms): 602 to 726 s each on 16 vCPUs (AMD EPYC)."]}